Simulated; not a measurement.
{"formula": "RbMoBr6", "space_group": "C2/c", "property": "refractive index and optical absorption", "method": {"name": "r²SCAN+U+rVV10 by independent particles, moved to HSE06's gap, without excitons, local fields, phonons or spin–orbit coupling", "program": "dft", "known_error": "We have no test on magnets, and in our tests on 54 other crystals with direct gaps over 1.2 eV, it missed the refractive index measured below the gap by 3% on average."}, "notes": ["The onsets share the error of HSE06's gap. In our one test on a magnet of a 4d or 5d metal HSE06's gap was about 2 eV wider than the measured one, and in 44 magnetic insulators of 3d metals it missed by 0.7 eV on average.", "The remaining notes are on the crystal's structure and ground state.", "r²SCAN+U+rVV10 can choose the wrong magnetic order, or give one to a crystal that really has none."], "caution": "Some of these results are doubtful; see the notes after them.", "values": {"refractive_index_at_long_wavelengths": 2.65, "electronic_permittivity": 7.05, "refractive_index_at_589_nm": 1.76, "refractive_index_at_589_nm_by_polarisation": {"nearly perpendicular to the bc plane": 1.34, "along b": 1.83, "at 3° from c": 2.12}, "birefringence_at_long_wavelengths": 0.762, "birefringence_at_589_nm": 0.784, "abbe_number": null, "onset_of_direct_absorption_at_1_per_μm_eV": 1.1, "onset_above_band_gap_eV": 0.03, "onset_of_direct_absorption_at_10_per_μm_eV": 1.2, "direct_absorption_at_589_nm_per_μm": 21, "efficiency_of_an_ideal_solar_cell_0.5_μm_thick_by_direct_absorption_percent": 31.3}, "structure": {"cell": {"a": 10.276, "b": 8.555, "c": 11.997, "beta": 98.05}, "sites": [["Rb", "4e", 0, 0.0083, 0.25], ["Mo", "4c", 0.25, 0.25, 0], ["Br", "8f", 0.0273, 0.332, 0.9134], ["Br", "8f", 0.1752, 0.0297, 0.5166], ["Br", "8f", 0.1919, 0.3171, 0.1933]], "relaxed_in": "r²SCAN+U+rVV10 (U = 2.7 eV on Mo)", "starting_structure": "a calculated one from the Alexandria database"}, "ground_state": {"method": "r²SCAN+U+rVV10", "program": "dft", "energy_above_hull_meV_per_atom": 112, "magnetic_order": "ferromagnetic", "kind_of_order_is_decided_in_this_method": false}, "notes_on_the_results": {"notes": ["Every transition is moved up by 0.86 eV, which makes the least direct gap 1.09 eV, as in HSE06. The band gap in HSE06 is 1.06 eV, and without phonons nothing is absorbed between the two.", "The transition across r²SCAN+U+rVV10's least direct gap, at Γ, is weak: its Kane energy 2|p|²/m is 0.50 eV, as a mean over polarisations. That is summed over the 2 transitions within about 0.03 eV of the lowest. The first transition at that point whose mean Kane energy is 1 eV or more lies 1.96 eV higher.", "Some polarisation reaches 1 per μm at 1.09 eV, and at 1.52 eV all of them do, a spread of 0.42 eV. The first polarisation lies along b and the last along c, 90° apart.", "Up to 8 eV, the mean ε₂, smoothed by 0.1 eV, has peaks of 9.3 at 1.4 eV, 2.6 at 3.2 eV, 3.8 at 5.2 eV and 3.8 at 6.8 eV.", "Light of 589 nm lies above the direct gap, so the index there is the real part of a complex one, which we haven't tested and which can change fast with the wavelength. The mean index doesn't rise from 656 nm to 486, where it is 2.34 and 1.64, so it has no Abbe number.", "Sunlight (AM1.5G) offers 45.1 mA/cm² above the band gap of 1.06 eV, of which a film 500 nm thick on a mirror, with no reflection at its front, absorbs 44.2. With only the radiative loss of a perfect absorber with that gap, a film's efficiency would be 31.3%. That is as uncertain as the absorption near the edge.", "The shift exceeds the gap that it corrects, so the strength of the absorption near the edge is uncertain. Where that absorption is strong, the index is uncertain too, even at long wavelengths. In a magnet one shift for all transitions is crude, and those within an ion's own shell, which colour many such crystals, are missing.", "The remaining notes are on the crystal's structure and ground state.", "The magnetic order is undecided, since the lowest states are too close to rank with confidence.", "The gap in r²SCAN+U+rVV10 may be too narrow, but a U on Mo or W can also open a gap in a crystal that is really a metal."]}, "run_times": {"this_property": ["HSE06 single point with band energies (16 atoms, 16 k-points, bands at 6 k-points, spin-polarised): 64 s on 16 vCPUs (Intel Xeon).", "r²SCAN+U+rVV10 single point with independent-particle optics (16 atoms, 100 k-points, 50-point k-mesh for the optics, 166 bands, k·p interpolation between the k-points, spin-polarised): 73 s on 16 vCPUs (Intel Xeon).", "r²SCAN+U+rVV10 single point with independent-particle optics (16 atoms, 100 k-points, 1 k-point for the optics, 32 empty bands, spin-polarised): 1.9 min on 16 vCPUs (Intel Xeon).", "Together these used 68 vCPU-minutes."]}}